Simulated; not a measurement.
{"step": "SiCl3F* → SiCl3* + F*", "face": "hexagonal MoSi₂(10-11)", "about": "Part of a network of reactions for the thermal atomic layer deposition of MoSi2 on itself. The slab was cut from the crystal at rev-vdW-DF2's lattice (a = 4.612, c = 6.600 Å), and is 6.8 Å thick, with its lowest 45% of atoms held and Si outermost. In rev-vdW-DF2 it had the lowest surface energy, by only 0.7%, of 24 endings of 6 low-index faces that aren't polar, each in its smallest cell, at chemical potentials midway between those of the film's equilibria with its two neighbouring solids. In rev-vdW-DF2's tests of this slab with Cl, CO and an adatom, a finer k-mesh than the energies' moved an energy of adsorption by up to 0.02 eV (1.5%), a wider cell (where the site was the same) by 0.02 eV (1.3%), and more held layers by 0.03 eV (2.0%), where the percentages are of those energies' mean size. The solid MoSi2 of a cycle's reactions is the usual form, against which this one's static energy is +0.028 eV an atom in rev-vdW-DF2. The film is taken to be this form of the crystal, though it may grow in another, or be amorphous.", "method": "Plane-wave PAW DFT in our DFT code. rev-vdW-DF2 made the structures and vibrations, from starts that learned potentials proposed, and r²SCAN+rVV10, optB88-vdW and RPBE are single points on those structures. optB88-vdW is close kin to rev-vdW-DF2, so their agreement shows little, and RPBE has no dispersion, so it binds large fragments too weakly. A star marks what is adsorbed. Each fragment is alone in its cell on a clean face, where a film that grows is crowded and rough. Energies are electronic, with no zero-point energy unless they say so. The slab is Mo18Si42, with its lowest 27 atoms held, in a cell of 1.07 nm² by 25 Å, with a dipole correction. Its k-mesh is 2×2 shifted for structures and 3×3 for energies, which are extrapolated from a Gaussian smearing of 0.2 eV. Each energy had a search for lower electronic states. rev-vdW-DF2's also tested for a magnet, and the other methods have spin only where it found one. Wavenumbers are with the slab held still, so by the reduced mass the stretch of a bond to one of its atoms is too low, by up to about half where that atom is much the lighter. Reactants and products are each at their lowest found, and apart, from runs that aren't among those timed here. For a metal complex that any cycle doses, a whole silane, H2, O2, O3 and N2O, that is only among the forms in which it lands from the gas. Free molecules and solids were relaxed in rev-vdW-DF2 too, in cells and meshes of their own, and each method has one cutoff for them and the slab. Atoms count as bonded within 1.22 times the sum of their covalent radii plus 0.1 Å, and hollows of different stacking aren't told apart.", "search": "The learned potential PET-MAD began 18 scans and 40 guesses with the bonds half made, and refined the lowest, which it also tried at 24 other places. Another learned potential climbed from 32 copies of the lowest tops. DFT tried 3 of the lowest paths, and a lower one may exist. Moves between sites and conformers are taken to be faster than the step. One calculator jumped between all these structures, which is the likely cause of any warning on its trajectory's energy.", "known_errors": ["Against 15 barriers of small molecules on Ru, Rh, Ir and NiAl, derived from measurements (three are those of functionals that match molecular beams, one of them RPBE), the mean absolute error was 0.41 eV (46% of the mean size) in rev-vdW-DF2, 0.50 (55%) in r²SCAN+rVV10, 0.35 (39%) in optB88-vdW and 0.16 (18%) in RPBE. On average rev-vdW-DF2 put the 7 from the gas 0.56 eV (77%) too low, the 5 splittings on the surface 0.29 eV (31%) too low and the 3 recombinations 0.28 eV (22%) too high. In rev-vdW-DF2, 29 differences between them of over 0.2 eV (0.87 on average) were 58% off, and 86% had the right sign. So rev-vdW-DF2 missed our pass mark (0.2 eV and 25%, with differences under 50% off and 85% right in sign). RPBE met it. Trends between faces are barely tested. No measured case had a halogen, a precursor or a large ligand, or was on Mo or a silicide.", "A random 162 steps were searched again on PET-MAD alone, about three times as hard and from another seed. In rev-vdW-DF2 its top was over 0.1 eV lower (about 14% of a typical barrier) in 24, and that much higher in 11. Only 10 of the lower ones were converged saddles that lead to the products, and those were at most 0.5 eV lower.", "As a test of the program alone, VASP made r²SCAN+rVV10 single points on the same structures for 1099 steps of smaller fragments without spin. Its barriers differed from our DFT code's by a mean 0.004 eV (0.6% of their mean size), and by at most 0.03."], "outcome": "The top is a saddle that was converged on DFT's forces, with a negative curvature along its mode. DFT relaxations from its two sides gave the structures before and after it. Those could stop at 0.05 eV/Å, so either may be a shelf and no true minimum.", "top_above_the_reactants_eV": {"rev-vdW-DF2": 1.03, "r²SCAN+rVV10": 1.17, "optB88-vdW": 1.07, "RPBE": 1.21, "range": "0.18 eV, 16% of their mean size (0.14 eV without RPBE)"}, "top_above_the_free_molecule_eV": {"rev-vdW-DF2": 0.62, "r²SCAN+rVV10": 0.75, "optB88-vdW": 0.55, "RPBE": 1.42, "range": "0.87 eV, 104% of their mean size (0.20 eV without RPBE)", "signs": "agree"}, "reaction_energy_eV": {"rev-vdW-DF2": -0.25, "r²SCAN+rVV10": -0.21, "optB88-vdW": -0.24, "RPBE": 0.03, "range": "0.28 eV, 153% of their mean size (0.04 eV without RPBE)", "signs": "too near zero to tell"}, "rates": {"about": "By transition-state theory, at kT/h over the highest in free energy of the top and the two sides, with no tunnelling, diffusion or count of equivalent paths. Where two fragments meet, a constant is per site, and is to be multiplied by both coverages. The adsorbate's atoms vibrate harmonically on a rigid slab, with imaginary modes and those under 50 cm⁻¹ raised to that, which understates the entropy of what is loosely bound.", "°C": [200, 300, 400], "forward": {"rev-vdW-DF2_zero_point_change_to_the_top_eV": -0.04, "rev-vdW-DF2_prefactor_over_the_top_at_300_°C_per_s": "1.0e+12", "log10_rate_constant_per_s": {"rev-vdW-DF2": [1.5, 3.3, 4.6], "r²SCAN+rVV10": [0.0, 2.1, 3.6], "optB88-vdW": [1.0, 3.0, 4.4], "RPBE": [-0.5, 1.8, 3.3], "range": [2.0, 1.5, 1.3], "range_without_RPBE": [1.5, 1.2, 1.0]}}, "backward": {"rev-vdW-DF2_zero_point_change_to_the_top_eV": -0.01, "rev-vdW-DF2_prefactor_over_the_top_at_300_°C_per_s": "3.3e+12", "log10_rate_constant_per_s": {"rev-vdW-DF2": [-1.0, 1.4, 3.1], "r²SCAN+rVV10": [-2.0, 0.5, 2.3], "optB88-vdW": [-1.3, 1.1, 2.8], "RPBE": [0.1, 2.3, 3.8], "range": [2.1, 1.8, 1.5], "range_without_RPBE": [1.0, 0.9, 0.8]}}, "from_the_gas": {"about": "Of an ideal gas that is trapped at every collision, and then either leaves or takes this step, on 15 sites a nm².", "collisions_per_site_and_s_at_10_Pa": [6500.0, 5900.0, 5500.0], "log10_chance_per_collision": {"rev-vdW-DF2": [-10.9, -9.6, -8.6], "r²SCAN+rVV10": [-12.3, -10.7, -9.6], "optB88-vdW": [-10.1, -8.9, -8.1], "RPBE": [-19.5, -16.7, -14.6], "range": [9.4, 7.8, 6.5], "range_without_RPBE": [2.2, 1.8, 1.5]}}}, "in_rev-vdW-DF2": {"apart": {"SiCl3F*": "no bond to the slab", "SiCl3*": "Si to 1 Si", "F*": "F to 1 Si"}, "along_the_path": {"before": {"eV_against_the_top_on_the_structures_mesh": -0.95, "parting_F1–Si2_Å": 1.59, "bonded": "no bond to the slab"}, "top": {"eV_against_the_top_on_the_structures_mesh": 0.0, "parting_F1–Si2_Å": 1.72, "bonded": "F to 1 Si; Si to 1 Si"}, "after": {"eV_against_the_top_on_the_structures_mesh": -1.12, "parting_F1–Si2_Å": 2.98, "bonded": "F to 1 Si; Si to 1 Si"}}, "at_the_top": {"bonds_to_the_slab_Å": {"F1–Si(s)": [2.21], "Si2–Si(s)": [2.58]}, "own_bonds_Å": {"F1–Si2": 1.72, "Si2–Cl3": 2.09, "Si2–Cl4": 2.09, "Si2–Cl5": 2.12}, "bader_charge_e": -0.41, "bader_charges_e": {"F1": -0.88, "Si2": 2.62, "Cl3": -0.73, "Cl4": -0.71, "Cl5": -0.71}, "work_function_eV": {"clean": 5.07, "with_it": 5.94}, "largest_move_of_a_slab_atom_Å": 0.31, "wavenumbers_cm-1": "85i 16 25 37 69 94 138 156 206 225 306 361 478 517 564", "structure_Å": "F1 0.00 0.00 1.96; Si2 -1.12 1.17 2.53; Cl3 -0.23 3.05 2.74; Cl4 -0.90 0.43 4.48; Cl5 -3.24 1.24 2.58; Si(s) 0.75 -0.33 -0.09; Si(s) -1.40 1.60 0.00"}}, "notes": ["SiCl3F* is taken as it lands from the gas, with no full bond from its Si to the slab. A form with one may be much lower, and may be the one in which it lands on another face.", "In RPBE the reactant lies above the free molecule at this structure, so that method's rates here mean little."], "run_times": ["a search for a fragment's poses with the learned potential PET-MAD (65 atoms): 330 s on 16 vCPUs (Intel Xeon).", "a search for a step's saddles with the learned potential PET-MAD (65 atoms): 1,833 s on 16 vCPUs (Intel Xeon).", "rev-vdW-DF2 search for a saddle and its ends in our DFT code, with the learned potential PET-MAD choosing the steps, 2 runs (65 atoms): 257 to 655 s each on 16 vCPUs (AMD EPYC, Intel Xeon).", "rev-vdW-DF2 relaxation of a slab in our DFT code (60 atoms): 35 s on 16 vCPUs (Intel Xeon).", "rev-vdW-DF2 single point on a slab in our DFT code, with a search for lower electronic states, 3 runs (60 to 65 atoms): 21 to 159 s each on 16 vCPUs (AMD EPYC, Intel Xeon).", "r²SCAN+rVV10 single point on a slab in our DFT code, with a search for lower electronic states, 2 runs (60 to 65 atoms): 82 to 94 s each on 16 vCPUs (AMD EPYC, Intel Xeon).", "optB88-vdW single point on a slab in our DFT code, with a search for lower electronic states, 2 runs (60 to 65 atoms): 31 to 38 s each on 16 vCPUs (AMD EPYC, Intel Xeon).", "RPBE single point on a slab in our DFT code, with a search for lower electronic states, 2 runs (60 to 65 atoms): 33 to 48 s each on 16 vCPUs (Intel Xeon).", "searches for saddles and their ends with a learned potential, and not DFT (65 atoms): 33 s on one shared H100.", "rev-vdW-DF2 force constants of an adsorbate by finite differences in our DFT code (65 atoms): 302 s on 16 vCPUs (AMD EPYC)."]}